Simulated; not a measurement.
{"formula": "TeO3", "space_group": "Pnna", "property": "infrared spectrum", "method": {"name": "r²SCAN, from the harmonic vibrations at Γ and the Born charges", "program": "dft", "known_error": "In our tests of r²SCAN on 200 measured infrared and Raman lines of 41 crystals, half of the frequencies were within 1.6% and nine in ten within 7%, soft ones worst, but no intensity was compared with a measurement."}, "notes": ["By symmetry, the optical modes are 5Ag + 6B1g + 7B2g + 6B3g, seen in Raman spectra alone; 5B1u + 6B2u + 5B3u, seen in infrared spectra alone; and 5Au, seen in neither.", "Only a few kinds of bond are examined in naming a mode's motion, so it may also stretch others.", "The lines are at their harmonic, transverse frequencies. Stability away from Γ wasn't calculated. Intensities are areas, averaged over directions and for a mole of the formula as it's written. A relative one has the largest as 100, and is null where symmetry forbids the line. Brackets give the direction of the field that is absorbed. Only the main shares of the kinetic energy are given.", "The values leave out spin–orbit coupling.", "The remaining notes are on the crystal's structure and ground state.", "The gap in r²SCAN is typically 20 to 30% too narrow, by our tests."], "caution": "Some of these results are doubtful; see the notes after them.", "structure": {"cell": {"a": 5.141, "b": 4.819, "c": 8.363}, "sites": [["Te", "4c", 0.25, 0, 0.0925], ["O", "4d", 0.1136, 0.25, 0.25], ["O", "8e", 0.065, 0.2133, 0.9266]], "relaxed_in": "r²SCAN", "starting_structure": "a calculated one from the Alexandria database"}, "values": {"infrared_active_lines": 16, "strongest_line_cm-1": 428, "its_intensity_km_per_mol": 459, "total_intensity_km_per_mol": 2854, "highest_polar_longitudinal_frequency_cm-1": 844, "lines": [{"frequency_cm-1": 55, "symmetry": "B2g", "relative_intensity": null, "raman_active": true, "kinetic_energy": "O 60%, Te 40%"}, {"frequency_cm-1": 73, "symmetry": "B2u (∥ b)", "relative_intensity": 0, "raman_active": false, "kinetic_energy": "Te 72%, O 28%"}, {"frequency_cm-1": 157, "symmetry": "B2g", "relative_intensity": null, "raman_active": true, "kinetic_energy": "Te 53%, O 47%"}, {"frequency_cm-1": 159, "symmetry": "B3u (∥ a)", "relative_intensity": 7, "raman_active": false, "kinetic_energy": "Te 68%, O 32%"}, {"frequency_cm-1": 172, "symmetry": "B2u (∥ b)", "relative_intensity": 5, "raman_active": false, "kinetic_energy": "O 93%"}, {"frequency_cm-1": 206, "symmetry": "Au", "relative_intensity": null, "raman_active": false, "kinetic_energy": "Te 73%, O 27%"}, {"frequency_cm-1": 208, "symmetry": "B1g", "relative_intensity": null, "raman_active": true, "kinetic_energy": "Te 73%, O 27%"}, {"frequency_cm-1": 209, "symmetry": "B3g", "relative_intensity": null, "raman_active": true, "kinetic_energy": "Te 79%, O 21%"}, {"frequency_cm-1": 242, "symmetry": "B3g", "relative_intensity": null, "raman_active": true, "kinetic_energy": "O 90%"}, {"frequency_cm-1": 255, "symmetry": "B2g", "relative_intensity": null, "raman_active": true, "kinetic_energy": "O 97%"}, {"frequency_cm-1": 267, "symmetry": "B1g", "relative_intensity": null, "raman_active": true, "kinetic_energy": "O 83%, Te 17%"}, {"frequency_cm-1": 281, "symmetry": "Ag", "relative_intensity": null, "raman_active": true, "kinetic_energy": "Te 75%, O 25%"}, {"frequency_cm-1": 281, "symmetry": "B2u (∥ b)", "relative_intensity": 26, "raman_active": false, "kinetic_energy": "O 81%, Te 19%"}, {"frequency_cm-1": 284, "symmetry": "B3u (∥ a)", "relative_intensity": 2, "raman_active": false, "kinetic_energy": "O 98%"}, {"frequency_cm-1": 297, "symmetry": "B1u (∥ c)", "relative_intensity": 68, "raman_active": false, "kinetic_energy": "O 85%, Te 15%"}, {"frequency_cm-1": 299, "symmetry": "B3g", "relative_intensity": null, "raman_active": true, "kinetic_energy": "Te 65%, O 35%"}, {"frequency_cm-1": 305, "symmetry": "Ag", "relative_intensity": null, "raman_active": true, "kinetic_energy": "O 98%"}, {"frequency_cm-1": 336, "symmetry": "Au", "relative_intensity": null, "raman_active": false, "kinetic_energy": "O 100%"}, {"frequency_cm-1": 339, "symmetry": "B2g", "relative_intensity": null, "raman_active": true, "kinetic_energy": "Te 93%"}, {"frequency_cm-1": 349, "symmetry": "B1u (∥ c)", "relative_intensity": 8, "raman_active": false, "kinetic_energy": "O 98%"}, {"frequency_cm-1": 356, "symmetry": "B1g", "relative_intensity": null, "raman_active": true, "kinetic_energy": "O 98%"}, {"frequency_cm-1": 408, "symmetry": "Ag", "relative_intensity": null, "raman_active": true, "kinetic_energy": "O 79%, Te 21%"}, {"frequency_cm-1": 428, "symmetry": "B3u (∥ a)", "relative_intensity": 100, "raman_active": false, "kinetic_energy": "O 68%, Te 32%"}, {"frequency_cm-1": 441, "symmetry": "Au", "relative_intensity": null, "raman_active": false, "kinetic_energy": "O 90%"}, {"frequency_cm-1": 469, "symmetry": "B3g", "relative_intensity": null, "raman_active": true, "kinetic_energy": "O 63%, Te 37%"}, {"frequency_cm-1": 536, "symmetry": "B1g", "relative_intensity": null, "raman_active": true, "kinetic_energy": "O 100%", "motion": "stretches Te–O"}, {"frequency_cm-1": 539, "symmetry": "B2u (∥ b)", "relative_intensity": 2, "raman_active": false, "kinetic_energy": "O 94%", "motion": "stretches Te–O"}, {"frequency_cm-1": 546, "symmetry": "B1u (∥ c)", "relative_intensity": 85, "raman_active": false, "kinetic_energy": "O 91%", "motion": "stretches Te–O"}, {"frequency_cm-1": 552, "symmetry": "Ag", "relative_intensity": null, "raman_active": true, "kinetic_energy": "O 100%", "motion": "stretches Te–O"}, {"frequency_cm-1": 553, "symmetry": "B2g", "relative_intensity": null, "raman_active": true, "kinetic_energy": "O 98%", "motion": "stretches Te–O"}, {"frequency_cm-1": 582, "symmetry": "B3u (∥ a)", "relative_intensity": 81, "raman_active": false, "kinetic_energy": "O 97%", "motion": "stretches Te–O"}, {"frequency_cm-1": 587, "symmetry": "B3g", "relative_intensity": null, "raman_active": true, "kinetic_energy": "O 97%", "motion": "stretches Te–O"}, {"frequency_cm-1": 602, "symmetry": "B2u (∥ b)", "relative_intensity": 75, "raman_active": false, "kinetic_energy": "O 79%, Te 21%", "motion": "stretches Te–O"}, {"frequency_cm-1": 606, "symmetry": "Au", "relative_intensity": null, "raman_active": false, "kinetic_energy": "O 91%", "motion": "stretches Te–O"}, {"frequency_cm-1": 631, "symmetry": "B3u (∥ a)", "relative_intensity": 24, "raman_active": false, "kinetic_energy": "O 77%, Te 23%", "motion": "stretches Te–O"}, {"frequency_cm-1": 631, "symmetry": "B1u (∥ c)", "relative_intensity": 42, "raman_active": false, "kinetic_energy": "O 100%", "motion": "stretches Te–O"}, {"frequency_cm-1": 676, "symmetry": "B1g", "relative_intensity": null, "raman_active": true, "kinetic_energy": "O 99%", "motion": "stretches Te–O"}, {"frequency_cm-1": 680, "symmetry": "Ag", "relative_intensity": null, "raman_active": true, "kinetic_energy": "O 99%", "motion": "stretches Te–O"}, {"frequency_cm-1": 698, "symmetry": "B2g", "relative_intensity": null, "raman_active": true, "kinetic_energy": "O 95%", "motion": "stretches Te–O"}, {"frequency_cm-1": 698, "symmetry": "Au", "relative_intensity": null, "raman_active": false, "kinetic_energy": "O 92%", "motion": "stretches Te–O"}, {"frequency_cm-1": 705, "symmetry": "B3g", "relative_intensity": null, "raman_active": true, "kinetic_energy": "O 94%", "motion": "stretches Te–O"}, {"frequency_cm-1": 705, "symmetry": "B2u (∥ b)", "relative_intensity": 55, "raman_active": false, "kinetic_energy": "O 97%", "motion": "stretches Te–O"}, {"frequency_cm-1": 706, "symmetry": "B2g", "relative_intensity": null, "raman_active": true, "kinetic_energy": "O 96%", "motion": "stretches Te–O"}, {"frequency_cm-1": 786, "symmetry": "B1u (∥ c)", "relative_intensity": 41, "raman_active": false, "kinetic_energy": "O 99%", "motion": "stretches Te–O"}, {"frequency_cm-1": 839, "symmetry": "B1g", "relative_intensity": null, "raman_active": true, "kinetic_energy": "O 94%", "motion": "stretches Te–O"}]}, "ground_state": {"method": "r²SCAN", "program": "dft", "energy_above_hull_meV_per_atom": 42, "magnetic_order": "none"}, "notes_on_the_results": {"notes": ["The second strongest line, at 546 cm⁻¹, is 85% as strong as the strongest, so a small error could make them change places.", "The Born charges, as means over directions and each element's atoms, are 5.29 for Te and −1.76 for O. A line's dipole needn't follow from the mean Born charges, since their principal values run from −3.79 to −1.06 for O.", "The remaining notes are on the crystal's structure and ground state.", "The crystal lies 42 meV per atom above another structure of this formula, a measured one (COD 7035629) in space group R-3c."]}, "run_times": {"this_property": ["r²SCAN DFPT Γ-point phonons, permittivity and Born charges with their ground state (16 atoms, 72 k-points, further k-points of its own for the field's response): 72 s on 16 vCPUs (Intel Xeon)."]}}